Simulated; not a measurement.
{"formula": "Sc4PtAu3", "space_group": "Pmmm", "property": "relaxed structure and formation energy", "method": {"name": "r²SCAN", "program": "our DFT code", "known_error": "On alloys and other crystals with few anions or none in our tests, it missed measured formation enthalpies by 0.05 eV per atom and volumes by 1.5% on average. Its competing phases and elements may have used any of our builds. Put on one zero, their energies agreed within 0.13 meV per atom in nine of ten, but about one magnetic run in fifty ended in another state."}, "notes": ["A learned potential took the relaxation's first steps, and DFT finished it. No distortion of lower symmetry was looked for, except any that an order of spins or orbitals brings, so the crystal may be unstable against one.", "The values with spin–orbit coupling rest on a further run, with no atom moved. All the others leave it out. In our tests on six compounds, our DFT code and VASP differed by 0.01 eV per atom on average in the coupling's effect on the formation energy.", "The hull is built from a list of measured and predicted phases of these elements, in the same method. Most of those were relaxed by a learned potential and then loosely by DFT, which in a few left the potential's cell as it was.", "In our tests the cohesive energies of 22 transition metals missed by 0.4 eV per atom on average, and a compound carries its elements' errors in proportion.", "The states at the Fermi level are averaged over about 0.1 eV.", "A label such as Sc1 counts that element's sites, in the structure's order.", "The formation energy is relative to hcp Sc (ferromagnetic in r²SCAN, unlike the real metal; the moments lower that metal by about 40 meV per Sc atom), fcc Pt and fcc Au."], "values": {"formation_energy_eV_per_atom": -0.965, "energy_above_hull_meV_per_atom": 10, "cohesive_energy_eV_per_atom": 4.97, "band_gap_eV": 0.0, "states_at_fermi_level_per_eV_per_atom": 0.6, "unenhanced_sommerfeld_coefficient_mJ_per_K2_per_mol_of_atoms": 1.42, "density_g_per_cm3": 10.58, "volume_Å3_per_atom": 18.95, "magnetic_order": "none", "formation_energy_with_spin_orbit_eV_per_atom": -0.984, "band_gap_with_spin_orbit_eV": 0.0, "states_at_fermi_level_with_spin_orbit_per_eV_per_atom": 0.6, "dimensions_of_bonding": 3, "is_polar": false, "nearest_neighbours_Å": {"Sc–Pt": 2.84, "Sc–Au": 2.89}, "neighbours": {"Sc1": "4 Pt at 2.91 Å, 4 Au at 2.92 Å and 6 Sc (4 at 3.30 and 2 at 3.36 Å)", "Sc2": "8 Au (4 at 2.89 and 4 at 2.91 Å) and 6 Sc (2 at 3.36 and 4 at 3.42 Å)", "Sc3": "2 Pt at 2.84 Å, 6 Au (4 at 2.91 and 2 at 2.98 Å) and 6 Sc (2 at 3.30, 2 at 3.36 and 2 at 3.42 Å)", "Pt": "8 Sc (4 at 2.84 and 4 at 2.91 Å), 2 Pt at 3.36 Å and 4 Au at 3.37 Å", "Au1": "8 Sc (4 at 2.91 and 4 at 2.98 Å) and 6 Au (4 at 3.34 and 2 at 3.36 Å)", "Au2": "8 Sc (2 at 2.89, 4 at 2.91 and 2 at 2.92 Å), 4 Au (2 at 3.34 and 2 at 3.36 Å) and 2 Pt at 3.37 Å"}, "lowest_mixture_of_other_formulas": [{"formula": "ScAu", "space_group": "Cmcm", "share_of_atoms": 0.75, "formation_energy_eV_per_atom": -0.86, "structure_is_by_analogy": true}, {"formula": "ScPt", "space_group": "Cmcm", "share_of_atoms": 0.25, "formation_energy_eV_per_atom": -1.32, "structure_is_from": "OQMD"}], "energy_above_that_mixture_meV_per_atom": 10}, "structure": {"cell": {"a": 3.361, "b": 4.753, "c": 9.491}, "sites": [["Sc", "1a", 0, 0, 0], ["Sc", "1c", 0, 0, 0.5], ["Sc", "2r", 0, 0.5, 0.241], ["Pt", "1f", 0.5, 0.5, 0], ["Au", "1h", 0.5, 0.5, 0.5], ["Au", "2s", 0.5, 0, 0.252]], "relaxed_in": "r²SCAN", "before_relaxation": {"source": "a calculated one from the Alexandria database", "space_group": "Pmmm", "cell": {"a": 3.373, "b": 4.791, "c": 9.561}, "sites": [["Sc", "1a", 0, 0, 0], ["Sc", "1c", 0, 0, 0.5], ["Sc", "2r", 0, 0.5, 0.241], ["Pt", "1f", 0.5, 0.5, 0], ["Au", "1h", 0.5, 0.5, 0.5], ["Au", "2s", 0.5, 0, 0.2519]]}}, "notes_on_the_results": {"notes": ["Another structure of this formula, one built by analogy with a form of Ba₄PtAu₃, in space group Pmm2, lies 5 meV per atom below the crystal. That structure has a formation energy of −0.971 eV per atom and 19.6 Å³ per atom, and is listed with 8 atoms in its primitive cell. On its own mesh of k-points, that structure's gap is zero in r²SCAN.", "The ScAu in the mixture lies 5 meV per atom below a measured form, which is in space group Pm-3m (COD 1510291).", "The ScPt in the mixture lies 15 meV per atom below a measured form, which is in space group Pm-3m (COD 1523662).", "The relaxed crystal is itself among the listed phases, one from Alexandria.", "No lower state came from starting with parallel or opposed spins."]}, "run_times": {"relaxation_and_ground_state": ["The learned potential PET-MAD, first guess at the structure, which DFT may not use (8 atoms): 12 s on 4 vCPUs (AMD EPYC).", "Our DFT code, r²SCAN single point, 11 runs (8 atoms): from 9 s (216 k-points, light settings) to 29 s (216 k-points, spin-polarised, light settings) on 4 vCPUs (AMD EPYC), summing to 3.0 min.", "Our DFT code, r²SCAN single point, 2 runs (16 atoms, 108 k-points, spin-polarised, light settings): 12 to 19 s each on 16 vCPUs.", "Our DFT code, r²SCAN relaxation, 2 runs (8 atoms, 5 steps): 11 s (252 k-points) and 14 s (576 k-points) on 16 vCPUs (AMD EPYC).", "Our DFT code, r²SCAN single point with band energies (8 atoms, 288 k-points, bands at 261 k-points): 10 s on 16 vCPUs (AMD EPYC).", "Our DFT code, r²SCAN single point with density of states (8 atoms, 150 k-points, 1,200-point k-mesh for the density of states): 11 s on 16 vCPUs (AMD EPYC).", "Our DFT code, r²SCAN+SOC single point with density of states (8 atoms, 150 k-points, 1,200-point k-mesh for the density of states): 27 s on 16 vCPUs (AMD EPYC).", "Together these used 40 vCPU-minutes."]}}